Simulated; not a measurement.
{"subject": "Segregation of Sn to the coincidence interface of Cu(111) with Ta-terminated trigonal Ta2N(0001)", "series": ["Guests at the coincidence interface of Cu(111) with Ta-terminated trigonal Ta2N(0001), in which the guest changes", "Sn at the interfaces of Cu (fcc), in which the other material or the faces that meet changes"], "method": "Plane-wave PAW r²SCAN, at a cutoff of 510 eV, with no spin–orbit coupling, zero-point energy or entropy. The periodic cell has 145 sites and one guest for every 0.72 nm² of the interface, 9.1 Å from its images. Its size is fixed, and its second interface, whose atoms are held, is 14.7 Å away across the Cu. The learned potential PET-MAD proposed forms at the interface from 25 starts. r²SCAN relaxed 8 of those forms, mostly the likeliest to be lowest. The perfect crystal, in a cell of 108 sites, was searched likewise. The starts had the guest both on sites and in holes, and an atom that it replaces goes to the perfect crystal. A guest beside a vacancy wasn't tried, and a large one may lie lower there. Nor was it tried on the sites of the Ta2N or inside that, where it may lie lower. Relaxations ran to 0.015 eV/Å, looser than the program's default, on 6 k-points with a Gaussian smearing of 0.25 eV. Each energy is a single point on 34 k-points, at a smearing of 0.15 eV, with a search for lower electronic states, extrapolated to no smearing. In those the program solves a few k-points and interpolates to the rest, which isn't its default, and the search's trials take a coarser mesh. The other cells' meshes are about as dense. The other methods are such single points on r²SCAN's lowest structures, scaled to their own volume of Cu: PBEsol (480 eV, lengths × 0.9964) and RPBE (480 eV, lengths × 1.0269). Neighbours are an element's atoms up to 1.25 times as far as its nearest. A segregation energy is a form's energy less that of the guest's lowest form in the perfect crystal, so a negative one means that the interface binds it. Whether the guest would dissolve or precipitate isn't tested.", "known_errors": "In our tests on 6 cases at interfaces, twice the area moved the lowest segregation energy by 0.04 eV on average (8% of the mean size, and at most 0.11 eV), and the change in the work of separation by 0.07 eV on average (8% of the mean size, and at most 0.18 eV). Harder searches on other potentials found a form over 0.05 eV lower, in the bulk or at the interface, in none of 20 random cases, and on the faces in 4 of 20. None of those tests had a compound wire or SiO2. ", "lab_check": "Too few measurements could be compared to pass or fail our segregation energies at interfaces. Against the only one, a loosely measured enthalpy at Al's interface with Al₂O₃, r²SCAN bound the guest too weakly, by 57% of the measured size.", "clean_interface": {"method": "r²SCAN", "surface_cells_of_wire_and_partner": [13, 9], "angle_between_their_shortest_lattice_vectors_deg": 13.9, "wire_strain_percent": 0, "partner_principal_strains_percent": [-1.2, -1.2], "wire_thickness_A": 14.7, "partner_thickness_A": 9.8, "wire_atoms_in_a_full_layer": 13, "wire_atoms_added_at_the_interface": 0, "wires_outer_layers": [{"atoms": 13, "spacing_from_the_partners_first_layer_A": 2.23}], "pairs_across_the_interface": {"Cu-N": {"shortest_A": 3.5}, "Cu-Ta": {"shortest_A": 2.48, "within_3.62_A": {"pairs_per_nm2": 51.4, "mean_A": 2.85}}}, "work_of_separation_J_m2": 3.96, "work_of_parting_one_layer_within_the_wire_J_m2": 2.92, "found_by": "learned potentials' searches over translations and the number of the wire's atoms, with the lowest forms relaxed in r²SCAN. The orientation and termination were chosen, and the interface was kept sharp."}, "in_the_perfect_crystal": [{"form": "in place of Cu", "r²SCAN": {"site_without_the_guest": {"neighbours": "12 Cu at a mean 2.53 Å", "Voronoi_volume_A3": 11.4}, "guest_to_neighbours_A": {"Cu": [2.62, 2.62, 2.62, 2.62, 2.62, 2.62, 2.62, 2.62, 2.62, 2.62, 2.62, 2.62]}, "guest_Voronoi_volume_A3": 12.7, "largest_move_of_the_host_A": 0.09, "guest_Bader_charge_e": 0.35}}], "at_the_interface": [{"form": "in place of Cu, 3.1 Å from the plane", "such_places_per_nm2": 1.39, "r²SCAN": {"site_without_the_guest": {"neighbours": "12 Cu at a mean 2.55 Å", "Voronoi_volume_A3": 11.8}, "guest_to_neighbours_A": {"Cu": [2.61, 2.61, 2.61, 2.63, 2.63, 2.63, 2.64, 2.64, 2.65, 2.66, 2.66, 2.66]}, "guest_Voronoi_volume_A3": 13.0, "largest_move_of_the_host_A": 0.1, "guest_Bader_charge_e": 0.32, "segregation_energy_eV": -0.26}}, {"form": "in place of Cu, 3.1 Å from the plane", "such_places_per_nm2": 4.17, "r²SCAN": {"site_without_the_guest": {"neighbours": "12 Cu at a mean 2.55 Å", "Voronoi_volume_A3": 11.7}, "guest_to_neighbours_A": {"Cu": [2.54, 2.59, 2.59, 2.61, 2.62, 2.63, 2.65, 2.65, 2.67, 2.67, 2.71, 2.76, 3.12]}, "guest_Voronoi_volume_A3": 13.0, "largest_move_of_the_host_A": 0.17, "guest_Bader_charge_e": 0.32, "segregation_energy_eV": -0.16}}, {"form": "in place of Cu, 1.0 Å from the plane", "such_places_per_nm2": 4.17, "r²SCAN": {"site_without_the_guest": {"neighbours": "8 Cu at a mean 2.52 Å and 3 Ta at a mean 2.79 Å", "Voronoi_volume_A3": 12.6}, "guest_to_neighbours_A": {"Cu": [2.5, 2.56, 2.56, 2.61, 2.62, 2.63, 2.65, 2.67, 2.92], "Ta": [2.83, 2.89, 3.07]}, "guest_Voronoi_volume_A3": 13.8, "largest_move_of_the_host_A": 0.17, "guest_Bader_charge_e": 0.03, "segregation_energy_eV": -0.14}}, {"form": "in place of Cu, 3.2 Å from the plane", "such_places_per_nm2": 4.17, "r²SCAN": {"site_without_the_guest": {"neighbours": "12 Cu at a mean 2.55 Å", "Voronoi_volume_A3": 11.7}, "guest_to_neighbours_A": {"Cu": [2.52, 2.56, 2.59, 2.6, 2.62, 2.65, 2.65, 2.65, 2.67, 2.69, 2.73, 2.81]}, "guest_Voronoi_volume_A3": 13.0, "largest_move_of_the_host_A": 0.18, "guest_Bader_charge_e": 0.33, "segregation_energy_eV": -0.12}}, {"form": "in place of Cu, 1.1 Å from the plane", "such_places_per_nm2": 4.17, "r²SCAN": {"site_without_the_guest": {"neighbours": "8 Cu at a mean 2.52 Å and 3 Ta at a mean 2.82 Å", "Voronoi_volume_A3": 12.5}, "guest_to_neighbours_A": {"Cu": [2.48, 2.56, 2.59, 2.59, 2.62, 2.62, 2.64, 2.68, 2.93], "Ta": [2.83, 2.9, 3.08]}, "guest_Voronoi_volume_A3": 13.8, "largest_move_of_the_host_A": 0.15, "guest_Bader_charge_e": 0.05, "segregation_energy_eV": -0.11}}, {"form": "in place of Cu, 1.1 Å from the plane (the roomiest site)", "such_places_per_nm2": 4.17, "r²SCAN": {"site_without_the_guest": {"neighbours": "9 Cu at a mean 2.56 Å and 2 Ta at a mean 2.74 Å", "Voronoi_volume_A3": 12.6}, "guest_to_neighbours_A": {"Cu": [2.53, 2.54, 2.56, 2.58, 2.58, 2.58, 2.59, 2.79, 3.01, 3.16], "Ta": [2.74, 2.97, 3.3]}, "guest_Voronoi_volume_A3": 13.9, "largest_move_of_the_host_A": 0.16, "guest_Bader_charge_e": 0.1, "segregation_energy_eV": -0.03}}, {"form": "in place of Cu, 1.5 Å from the plane (the tightest site)", "such_places_per_nm2": 1.39, "r²SCAN": {"site_without_the_guest": {"neighbours": "9 Cu at a mean 2.44 Å and 1 Ta at a mean 2.48 Å", "Voronoi_volume_A3": 11.2}, "guest_to_neighbours_A": {"Cu": [2.47, 2.47, 2.47, 2.57, 2.57, 2.57, 2.57, 2.57, 2.57], "Ta": [2.66]}, "guest_Voronoi_volume_A3": 12.6, "largest_move_of_the_host_A": 0.16, "guest_Bader_charge_e": 0.21, "segregation_energy_eV": 0.63}}], "lowest_form": {"segregation_energy_eV": {"r²SCAN": -0.26, "PBEsol": -0.27}}, "cohesion": {"method": "The cell is parted between its two materials by 13 Å of vacuum, with a dipole correction, and relaxed. The change in the work of separation is the guest's energy on the faces less that in its lowest form at the interface (Rice and Wang's measure), so a positive one strengthens it and a negative one embrittles it. This is ideal brittle parting, with no plasticity, and it matters only as far as the guest gathers there. r²SCAN relaxed 3 of the potential's forms on the faces. The two materials stay joined at the cell's second interface.", "lab_check": "This sort missed its lab check, of the sign of a guest's effect on adhesion. With the guest in the lowest form that counted on either face, r²SCAN (in some cases r²SCAN+rVV10) had the right sign in 12 of 13 cases where it lowers a measured adhesion, and in 6 of 11 where it raises one (3 of 11 before we found values on oxides' faces unsound, and stopped counting them). With the guest kept on the wire's face those were 9 of 13 and 9 of 11. Most of the measurements are loose, and a bare face can be far more reactive than a real one.", "doubts": ["Some of these results are doubtful; see the notes after them."], "with_the_guest_on_the_face_of_the_wire": {"form": "in place of Cu, 0.6 Å beyond the outermost plane of the face of Cu", "r²SCAN": {"site_without_the_guest": {"neighbours": "9 Cu at a mean 2.52 Å"}, "guest_off_that_site_A": 0.62, "guest_to_neighbours_A": {"Cu": [2.64, 2.64, 2.64, 2.64, 2.64, 2.65, 3.02, 3.03, 3.03]}, "largest_move_of_the_host_A": 0.07, "guest_Bader_charge_e": 0.22, "change_in_work_function_eV": -0.1, "segregation_energy_eV": -1.51}, "change_in_work_of_separation_eV_per_guest": {"r²SCAN": -1.25, "PBEsol": -1.16, "RPBE": -0.85}, "at_this_coverage": {"r²SCAN": {"J_m2": -0.28, "percent_of_the_clean_work": -7.0}}, "agreement": "The methods agree on the sign. In r²SCAN, PBEsol and RPBE it lowers the work of this parting, which isn't the easiest. They span 0.40 eV, or 32% of the largest."}, "with_the_guest_on_the_face_of_the_other_material": {"form": "added, 2.3 Å beyond the outermost plane of the face of Ta2N", "r²SCAN": {"guest_to_neighbours_A": {"Ta": [2.79, 2.79, 3.4], "N": [3.7, 4.21, 4.21]}, "largest_move_of_the_host_A": 0.06, "guest_Bader_charge_e": -0.28, "change_in_work_function_eV": 0.0, "segregation_energy_eV": -1.61}, "change_in_work_of_separation_eV_per_guest": {"r²SCAN": -1.35, "PBEsol": -1.24}, "at_this_coverage": {"r²SCAN": {"J_m2": -0.3, "percent_of_the_clean_work": -7.6}}}, "notes_on_the_results": {"doubts": ["The clean Cu parts more easily within itself, so this isn't where the joint would break, and its own atoms may also gain by staying on the other face."]}}, "structure": {"about": "The lowest form at the interface, relaxed in r²SCAN, in Å, from the guest outwards. The interface is normal to z.", "cell": [[8.849, 2.19, 0.0], [-6.321, 6.569, 0.0], [0.0, 0.0, 24.458]], "atoms": "Sn 0.00 0.00 0.00; Cu -1.35 2.23 0.00; Cu -1.26 -2.28 0.00; Cu 2.61 0.05 -0.01; Cu 1.23 2.33 -0.09; Cu -2.63 -0.10 -0.09; Cu 1.40 -2.23 -0.09; Cu 1.38 -0.57 2.18; Cu -1.20 -0.90 2.18; Cu -0.19 1.50 2.18; Cu -1.30 0.74 -2.20; Cu 0.00 -1.50 -2.20; Cu 1.29 0.75 -2.20; Cu 0.42 -2.83 2.05; Cu -2.67 1.06 2.05; Cu 2.25 1.80 2.05; Cu -2.52 -1.48 -2.16; Cu -0.03 2.92 -2.17; Cu 2.54 -1.44 -2.16; Cu -3.76 2.16 -0.22; Ta 0.00 0.01 4.34; Cu -2.64 -2.77 2.09; Cu 3.72 -0.89 2.08; Cu -1.09 3.68 2.08; Cu 3.83 -2.18 -0.08; Cu -3.78 0.72 -2.21; Cu 2.52 2.92 -2.21; Cu 1.27 -3.64 -2.21; Cu -2.53 2.94 -2.18; Cu -1.29 -3.66 -2.18; Cu 3.81 0.71 -2.18; Cu -1.26 -0.72 -4.25; Cu 1.26 -0.73 -4.26; Cu 0.01 1.45 -4.26; Cu 2.84 -3.21 2.00; Cu -4.21 -0.85 2.00; Cu 1.37 4.08 2.00; Cu 5.04 -0.04 -0.08; Cu -5.10 -0.01 -0.21; Cu -2.52 1.47 -4.25; Cu -0.01 -2.92 -4.25; Cu 2.54 1.45 -4.25; Ta 2.08 -2.17 4.25; Ta -2.93 -0.71 4.26; Ta 0.84 2.90 4.26; Ta -0.87 -2.89 4.26; Ta 2.95 0.70 4.26; Ta -2.08 2.22 4.26; Cu -5.05 1.47 1.66; Cu 5.06 -1.46 -2.16; Cu -3.78 -0.72 -4.24; Cu 1.26 3.64 -4.24; Cu -2.53 -2.92 -4.23; Cu 2.52 -2.91 -4.24; Cu -1.26 3.65 -4.23; Cu 3.79 -0.73 -4.23; N -1.27 -1.21 5.59; N 1.69 -0.48 5.59; N -0.42 1.72 5.59; Cu 0.00 0.00 -6.36; N 0.84 -3.42 5.54; N -3.39 1.00 5.54; N 2.55 2.45 5.54; Cu 6.30 -2.16 -0.08; Cu -6.31 2.23 -0.22; Ta -5.06 1.47 4.16; Cu -5.05 1.46 -4.24; Cu -1.25 -2.18 -6.30; Cu -1.26 2.18 -6.31; Cu 2.52 0.01 -6.31; Ta 5.06 -1.45 4.31; Cu -2.53 0.01 -6.32; Cu 1.27 -2.19 -6.32; Cu 1.27 2.19 -6.32; Ta 0.42 -1.70 6.84; Ta -1.69 0.50 6.84; Ta 1.27 1.23 6.85; N 3.78 -2.67 5.56; N 4.64 0.27 5.56; Cu 3.78 -2.19 -6.26; Cu -3.80 2.18 -6.29; Ta -2.53 -2.42 6.84; Ta 3.37 -0.96 6.84; Ta -0.84 3.42 6.84; Cu 5.06 0.02 -6.26; Cu -5.06 0.02 -6.29; Ta -4.63 -0.23 6.82; Ta -3.79 2.69 6.82; Cu 0.06 -1.47 -8.43; Cu -1.30 0.70 -8.43; Cu 1.25 0.79 -8.43; Cu -2.48 -1.50 -8.35; Cu 2.55 -1.40 -8.35; Cu -0.06 2.91 -8.35; N 6.75 -1.95 5.56; Cu -1.21 -3.70 -8.30; Cu -6.30 2.19 -6.29; Cu -2.59 2.91 -8.30; Cu 3.82 0.80 -8.30; Cu 6.34 -2.20 -6.26; Ta 0.00 0.00 9.18; Cu 1.28 -3.65 -8.39; Cu -3.80 0.73 -8.39; Cu 2.53 2.94 -8.39; Ta -0.84 -2.92 9.19; Ta -2.10 2.20 9.19; Ta -2.95 -0.73 9.19; Ta 2.96 0.73 9.19; Ta 2.12 -2.19 9.19; Ta 0.85 2.93 9.19; Cu 5.06 -1.45 -8.22; Ta -6.74 1.96 6.82; Ta -5.05 1.46 9.18; N -1.26 -1.22 10.44; N -0.42 1.71 10.44; N 1.70 -0.48 10.44; Ta 5.06 -1.46 9.21; Cu -1.14 -0.89 -10.53; Cu -0.20 1.45 -10.53; Cu 1.36 -0.54 -10.53; Cu -2.64 1.57 -10.49; Cu -0.03 -3.07 -10.49; Cu 2.68 1.51 -10.49; N -3.36 0.97 10.45; N 0.85 -3.40 10.45; N 2.53 2.44 10.45; Cu 3.98 -0.56 -10.28; Cu -3.54 -0.74 -10.45; Cu 2.42 -2.70 -10.45; Cu 1.14 3.45 -10.45; N 4.63 0.23 10.49; N 3.82 -2.67 10.49; Cu 4.83 -2.84 -10.28; Cu -5.05 1.46 -10.53; Ta -1.67 0.49 11.75; Ta 0.42 -1.69 11.75; Ta 1.27 1.21 11.75; Cu 6.38 -0.97 -10.28; Ta -2.52 -2.37 11.80; Ta -0.79 3.38 11.80; Ta 3.32 -1.00 11.80; N 6.74 -1.93 10.49; Ta -3.79 2.66 11.74; Ta -4.64 -0.23 11.74; Ta -6.72 1.95 11.74"}, "run_times": ["relaxations with the learned potential PET-MAD, which propose the guest's sites, 3 runs (108 to 145 atoms): 125 to 412 s each on 16 vCPUs (AMD EPYC, Intel Xeon).", "r²SCAN relaxation, 4 runs (108 to 109 atoms): 95 to 622 s each on 8 vCPUs (AMD EPYC, Intel Xeon).", "r²SCAN single point, with a search for lower electronic states, in the DFT code, 2 runs (108 to 145 atoms): 36 to 105 s each on one H200.", "r²SCAN single point, with a search for lower electronic states, in the DFT code, 9 runs (108 to 145 atoms): 709 to 2,394 s each on 16 vCPUs (AMD EPYC, Intel Xeon).", "PBEsol stresses of the perfect crystal, for its lattice, in the DFT code (1 atoms): 4 s on 16 vCPUs (AMD EPYC).", "PBEsol single point, with a search for lower electronic states, in the DFT code, 6 runs (108 to 146 atoms): 389 to 1,464 s each on 16 vCPUs (AMD EPYC, Intel Xeon).", "PBEsol single point, with a search for lower electronic states, in the DFT code, 2 runs (108 to 145 atoms): 22 to 41 s each on one H200.", "RPBE stresses of the perfect crystal, for its lattice, in the DFT code (1 atoms): 5 s on 16 vCPUs (AMD EPYC).", "RPBE single point, with a search for lower electronic states, in the DFT code, 4 runs (108 to 145 atoms): 456 to 2,707 s each on 16 vCPUs (AMD EPYC, Intel Xeon).", "RPBE single point, with a search for lower electronic states, in the DFT code, 3 runs (108 to 146 atoms): 30 to 52 s each on one H100.", "r²SCAN relaxation, in which at least one calculation stopped for want of memory: 472 s on 8 vCPUs (AMD EPYC).", "r²SCAN relaxation, 2 runs (145 atoms): 14 to 30 s each on one H200.", "r²SCAN relaxation, 13 runs (145 to 146 atoms): 259 to 2,173 s each on 16 vCPUs (AMD EPYC, AMD EPYC 9755, Intel Xeon).", "r²SCAN single point, with a search for lower electronic states, in the DFT code, in which at least one calculation stopped for want of memory, 3 runs: 231 to 414 s each on 16 vCPUs (AMD EPYC, AMD EPYC 9755).", "r²SCAN single point, with a search for lower electronic states, in the DFT code, 3 runs (145 to 146 atoms): 84 to 95 s each on one H100.", "RPBE single point, with a search for lower electronic states, in the DFT code, in which at least one calculation stopped for want of memory, 2 runs: 184 to 195 s each on 16 vCPUs (AMD EPYC).", "RPBE single point, with a search for lower electronic states, in the DFT code (145 atoms): 56 s on one H200."]}